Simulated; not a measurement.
{"material": "amorphous SiO₂/largely crystalline HfO₂ with an oxide layer of 75% Ge and 25% Y", "family": "dipole layers between amorphous silica and largely crystalline hafnia", "design": {"dopant": "Ge", "codopant": "Y", "share": 25}, "added_cations_1e14_per_cm2": {"Ge": 5.44, "Y": 1.81}, "method": "Learned potentials made this structure. NEP89 quenched the two films, and PET-MAD relaxed them, and then, with every mass set to 25 u, melted the middle of the stack at 5000 K, held it at 3200 K for 4.5 ps, cooled it to 1400 K in 9 ps and then to 100 K, and relaxed it. r²SCAN at 500 eV (PAW, Γ point, dipole correction) then relaxed it for up to 12 steps, towards 0.12 eV/Å. Atoms tagged 0 stayed where the potentials put them, and those tagged 2 moved as one body. The undoped stacks' and crystalline oxides' values were calculated beforehand in the DFT code, with the same PAW files. A threshold shift is the vacuum step of a blank, which is the same stack with a layer of HfO₂, less this stack's.", "check_against_measurements": "This method missed its check: for six elements, differences between mean shifts were 0.32 V off, where 0.25 was allowed and predicting no change gives 0.44. That supports a large change's direction, and not its size. The other quantities are unchecked. No measured shift was compared for Ge. Measured with Y alone, in other stacks: −0.14 V for 0.1 nm of its oxide, and −0.22 V for 0.7 nm (Zheng et al., IEEE Transactions on Electron Devices, 2022).", "limits": "There is no silicon channel, gate metal or fixed charge, and the layer was put at the interface by hand. The potentials have no explicit long-range electrostatics. PET-MAD's energies favour large dipoles more than r²SCAN's do, so it probably exaggerates differences between layers. The slab's free faces can set its gap. The melt's height is fixed by an assumed volume for each oxide, which the added thickness mostly repeats.", "note": "This is one small glass. Its step scatters from glass to glass by 0.6 to 1.2 V, depending on the layer, so only the mean of many is a prediction. A state's shares are as the DFT code divides it among the atoms, and another division would give other shares.", "zero_of_the_shifts": "The blank only adds HfO₂ to HfO₂, which should shift nothing, yet its vacuum step lies 0.26 ± 0.05 V from that of the stack with no layer, for an unknown cause. So the zero of these shifts is unsure by about that much, and those from the blank were mostly more negative than the measured ones. This layer's mean shift is negative from the blank and positive from the stack with no layer, so the calculation doesn't show which way it moves a threshold.", "threshold_shift_of_all_cells_V": {"mean": -0.084, "standard_error": 0.071, "cells": 126, "mean_from_the_stack_with_no_layer": 0.177}, "r2SCAN": {"vacuum_step_hafnia_less_silica_eV": -1.451, "slab_gap_eV": 3.967, "highest_filled_state_shares": {"O": 0.95, "Si": 0.02, "Hf": 0.0, "Ge": 0.01, "Y": 0.02}, "lowest_empty_state_shares": {"O": 0.57, "Si": 0.01, "Hf": 0.16, "Ge": 0.24, "Y": 0.02}, "threshold_shift_V": 0.434, "largest_force_left_eV_per_angstrom": 0.247, "dopants": {"Ge": {"effective_coordination_number": 4.02, "oxygen_bond_angstrom": 1.766, "share_of_its_oxygens_on_Si": 0.19, "share_of_its_oxygens_on_Hf": 0.52}, "Y": {"effective_coordination_number": 3.83, "oxygen_bond_angstrom": 2.17, "share_of_its_oxygens_on_Si": 0.22, "share_of_its_oxygens_on_Hf": 0.44}}, "Si_O_Si_bridges": 45, "oxygens_on_one_Si": 6, "O_O_bonds": 0}, "structure_from_the_learned_potentials": {"cell_angstrom": [10.5, 10.5, 29.0], "elements": "O Si O O O Si Si Si Si O O Si O O O O Si O O O O O O Si O Si O O O O O Si O O O O Si O O Si O O Si O Si Si O O O Si Si Si Si O Si Si O Si O O O Si Si O O O O O O O O O O Hf O O O Hf Hf Hf O O O Hf O O O O Hf Hf Hf Hf O Hf Hf O O O O O Hf Hf O O O Hf Hf Hf O O O O O O O Hf O O O O O O O Hf O O Hf Hf Hf O O Hf O O O O Hf O O O O O O Hf O O Ge O Ge Ge O O Ge O O O O O O Y Y O O Ge O Ge O", "tags": "10011101111111000001100011010111011110101011100001010001110100000111000122221112212121111111212211222121222122221112111221121212211122112211221211111111111111111111111", "positions_angstrom": [[4.849, 9.751, 11.861], [4.524, 10.298, 5.763], [1.972, 4.996, 6.309], [3.383, 0.003, 9.846], [1.65, 4.256, 10.487], [4.741, 3.487, 12.257], [3.104, 3.962, 6.879], [0.988, 4.262, 11.986], [5.906, 8.908, 10.971], [1.055, 8.404, 10.131], [9.974, 4.793, 11.856], [0.863, 8.842, 11.683], [3.35, 1.328, 12.304], [7.464, 2.852, 10.319], [4.598, 0.019, 7.401], [3.506, 0.895, 5.1], [0.924, 6.164, 6.774], [7.426, 4.479, 6.156], [9.435, 8.549, 8.473], [1.897, 5.231, 12.904], [7.404, 9.276, 11.515], [1.912, 10.171, 6.705], [0.801, 6.593, 8.343], [9.848, 1.529, 6.107], [3.664, 7.197, 12.584], [8.78, 5.902, 11.511], [3.828, 8.836, 5.539], [8.256, 1.121, 12.112], [4.62, 3.964, 6.212], [3.808, 3.428, 13.601], [3.781, 5.962, 10.367], [10.436, 7.568, 9.316], [3.237, 8.404, 8.057], [5.87, 2.35, 12.293], [10.363, 4.386, 18.647], [5.299, 5.024, 12.352], [3.432, 10.457, 11.488], [7.57, 10.186, 7.356], [8.04, 3.509, 13.006], [2.565, 8.672, 6.583], [10.005, 9.7, 11.729], [9.697, 3.078, 6.514], [7.448, 2.513, 11.94], [5.866, 7.351, 11.337], [4.672, 6.339, 11.661], [2.15, 1.126, 5.983], [9.974, 0.565, 7.42], [9.91, 5.659, 6.39], [6.497, 2.114, 6.743], [3.178, 4.518, 9.951], [7.138, 0.727, 6.173], [8.628, 10.344, 11.247], [8.919, 4.444, 6.862], [8.658, 4.427, 8.48], [4.135, 9.626, 8.686], [7.375, 4.212, 9.444], [5.518, 9.105, 9.411], [2.267, 6.744, 13.254], [6.092, 4.233, 8.358], [2.138, 9.72, 12.062], [2.488, 2.455, 6.879], [8.942, 10.105, 8.238], [6.124, 3.7, 6.815], [1.508, 7.546, 6.1], [8.492, 1.073, 5.328], [7.536, 5.349, 10.588], [8.684, 0.232, 9.69], [9.524, 6.914, 10.47], [3.309, 4.565, 8.344], [6.03, 0.002, 5.227], [0.724, 1.404, 5.25], [4.057, 3.417, 10.762], [3.511, 2.754, 22.082], [5.261, 3.871, 22.363], [0.014, 5.281, 21.882], [5.254, 5.242, 23.832], [3.557, 7.559, 17.343], [6.876, 0.068, 19.847], [7.117, 5.648, 19.845], [7.014, 1.288, 23.473], [7.012, 0.031, 21.891], [7.169, 2.031, 17.412], [1.76, 10.491, 23.845], [5.33, 2.997, 18.337], [7.008, 8.005, 22.074], [1.985, 9.401, 20.072], [3.4, 2.288, 18.362], [5.413, 1.442, 19.608], [1.784, 8.377, 18.206], [3.443, 0.435, 19.755], [0.267, 5.835, 19.894], [1.563, 3.022, 18.556], [3.499, 5.282, 21.882], [8.716, 3.079, 18.46], [8.765, 3.869, 22.366], [8.758, 5.244, 23.833], [2.608, 6.882, 14.823], [5.16, 4.002, 20.204], [8.766, 10.492, 23.843], [5.262, 10.492, 23.846], [5.259, 9.122, 22.373], [3.774, 5.575, 19.775], [3.508, 0.03, 21.889], [1.0, 7.588, 12.701], [0.014, 2.754, 22.084], [3.505, 6.533, 23.467], [1.762, 3.872, 22.37], [10.362, 0.405, 19.727], [0.013, 0.032, 21.885], [0.007, 8.006, 22.077], [5.265, 2.434, 23.893], [1.754, 7.685, 23.897], [6.968, 4.343, 18.296], [5.434, 7.556, 15.445], [5.157, 9.545, 20.253], [3.513, 1.285, 23.473], [2.04, 6.783, 19.582], [7.056, 6.97, 18.155], [3.674, 9.632, 15.095], [1.764, 2.434, 23.9], [5.259, 7.682, 23.895], [10.377, 6.135, 15.274], [5.013, 1.135, 16.654], [7.006, 6.535, 23.462], [8.912, 6.73, 19.892], [7.004, 5.28, 21.878], [5.738, 6.139, 16.917], [8.759, 9.122, 22.369], [0.013, 1.283, 23.473], [1.209, 8.601, 16.238], [6.632, 5.15, 15.602], [8.723, 8.166, 18.357], [7.015, 2.755, 22.079], [8.755, 7.684, 23.894], [8.538, 1.414, 19.75], [1.868, 4.254, 20.183], [1.757, 9.122, 22.37], [3.507, 8.005, 22.083], [5.327, 6.628, 20.062], [1.083, 2.842, 12.842], [1.758, 5.242, 23.844], [8.763, 2.435, 23.9], [8.552, 4.079, 20.28], [0.007, 6.536, 23.467], [8.691, 8.002, 16.318], [0.089, 6.776, 17.903], [3.429, 0.446, 16.212], [9.653, 8.797, 14.126], [3.714, 7.969, 15.63], [0.151, 5.171, 16.809], [1.658, 4.298, 16.917], [7.212, 9.836, 17.933], [2.561, 2.215, 13.602], [1.65, 1.436, 20.033], [7.109, 10.39, 15.107], [9.26, 4.079, 16.512], [10.427, 9.39, 18.412], [8.264, 6.499, 12.929], [2.879, 10.258, 17.774], [8.418, 4.828, 14.536], [7.583, 8.476, 14.245], [10.441, 1.853, 18.189], [2.421, 1.546, 15.241], [6.729, 0.492, 16.632], [8.616, 9.358, 20.198], [10.299, 7.957, 15.472], [4.403, 4.879, 17.893]]}, "structure_after_r2SCAN": {"cell_angstrom": [10.5, 10.5, 29.0], "elements": "O Si O O O Si Si Si Si O O Si O O O O Si O O O O O O Si O Si O O O O O Si O O O O Si O O Si O O Si O Si Si O O O Si Si Si Si O Si Si O Si O O O Si Si O O O O O O O O O O Hf O O O Hf Hf Hf O O O Hf O O O O Hf Hf Hf Hf O Hf Hf O O O O O Hf Hf O O O Hf Hf Hf O O O O O O O Hf O O O O O O O Hf O O Hf Hf Hf O O Hf O O O O Hf O O O O O O Hf O O Ge O Ge Ge O O Ge O O O O O O Y Y O O Ge O Ge O", "tags": "10011101111111000001100011010111011110101011100001010001110100000111000122221112212121111111212211222121222122221112111221121212211122112211221211111111111111111111111", "positions_angstrom": [[4.937, 10.0, 11.857], [4.524, 10.298, 5.763], [1.972, 4.996, 6.309], [3.412, 0.056, 9.818], [1.667, 4.691, 10.511], [4.615, 3.573, 12.239], [3.104, 3.962, 6.879], [0.711, 4.406, 11.799], [5.868, 8.956, 10.998], [1.062, 8.452, 10.099], [9.699, 4.705, 11.393], [0.853, 8.958, 11.622], [3.186, 1.408, 12.229], [7.4, 2.981, 10.394], [4.598, 0.019, 7.401], [3.506, 0.895, 5.1], [0.924, 6.164, 6.774], [7.426, 4.479, 6.156], [9.435, 8.549, 8.473], [1.197, 5.298, 13.064], [7.409, 9.238, 11.346], [1.912, 10.171, 6.705], [0.801, 6.593, 8.343], [9.848, 1.529, 6.107], [3.264, 6.896, 12.663], [8.644, 5.97, 11.302], [3.828, 8.836, 5.539], [8.027, 1.089, 12.094], [4.62, 3.964, 6.212], [3.511, 3.581, 13.448], [3.942, 6.098, 10.312], [10.455, 7.598, 9.29], [3.237, 8.404, 8.057], [5.747, 2.451, 12.338], [9.421, 4.972, 18.563], [5.249, 5.081, 12.4], [3.438, 10.542, 11.456], [7.57, 10.186, 7.356], [7.988, 3.494, 13.074], [2.565, 8.672, 6.583], [10.092, 9.952, 11.67], [9.697, 3.078, 6.514], [7.345, 2.555, 11.984], [5.599, 7.577, 11.797], [4.513, 6.392, 11.797], [2.15, 1.126, 5.983], [9.974, 0.565, 7.42], [9.91, 5.659, 6.39], [6.497, 2.114, 6.743], [3.19, 4.706, 9.932], [7.138, 0.727, 6.173], [8.601, 10.375, 11.237], [8.919, 4.444, 6.862], [8.658, 4.427, 8.48], [4.135, 9.626, 8.686], [7.342, 4.267, 9.418], [5.432, 8.973, 9.452], [1.805, 6.753, 13.335], [6.092, 4.233, 8.358], [2.264, 9.615, 12.013], [2.488, 2.455, 6.879], [8.942, 10.105, 8.238], [6.124, 3.7, 6.815], [1.508, 7.546, 6.1], [8.492, 1.073, 5.328], [7.349, 5.562, 10.377], [8.677, 0.271, 9.674], [9.511, 7.006, 10.424], [3.309, 4.565, 8.344], [6.03, 0.002, 5.227], [0.724, 1.404, 5.25], [3.97, 3.535, 10.739], [2.528, 3.422, 21.876], [4.278, 4.539, 22.157], [-0.969, 5.949, 21.675], [4.271, 5.91, 23.626], [2.595, 8.178, 17.356], [5.928, 0.704, 19.65], [6.178, 6.301, 19.645], [6.031, 1.956, 23.266], [6.029, 0.699, 21.685], [6.222, 2.66, 17.231], [0.777, 11.159, 23.638], [4.364, 3.607, 18.181], [6.025, 8.673, 21.868], [0.948, 10.08, 19.883], [2.461, 2.887, 18.198], [4.48, 2.101, 19.479], [0.802, 8.994, 18.018], [2.495, 1.084, 19.574], [-0.674, 6.48, 19.72], [0.62, 3.639, 18.435], [2.516, 5.95, 21.675], [7.782, 3.693, 18.287], [7.782, 4.537, 22.16], [7.775, 5.912, 23.627], [2.056, 7.08, 14.89], [4.18, 4.672, 19.984], [7.783, 11.16, 23.637], [4.278, 11.16, 23.64], [4.276, 9.79, 22.167], [2.83, 6.275, 19.49], [2.525, 0.698, 21.683], [0.715, 7.779, 12.714], [-0.97, 3.422, 21.878], [2.522, 7.201, 23.261], [0.779, 4.54, 22.164], [9.439, 1.011, 19.521], [-0.97, 0.7, 21.679], [-0.976, 8.674, 21.87], [4.282, 3.102, 23.686], [0.771, 8.353, 23.69], [6.017, 4.987, 18.048], [4.675, 8.082, 15.444], [4.181, 10.202, 20.038], [2.53, 1.953, 23.266], [1.068, 7.461, 19.447], [6.204, 7.534, 17.91], [2.879, 10.007, 15.011], [0.781, 3.102, 23.694], [4.276, 8.35, 23.688], [9.539, 6.673, 15.128], [4.102, 1.616, 16.547], [6.023, 7.203, 23.256], [7.969, 7.376, 19.73], [6.021, 5.948, 21.671], [5.056, 6.468, 16.666], [7.776, 9.79, 22.163], [-0.97, 1.951, 23.267], [0.337, 9.096, 15.984], [5.874, 5.598, 15.233], [7.788, 8.791, 18.155], [6.032, 3.423, 21.873], [7.772, 8.352, 23.687], [7.594, 2.028, 19.549], [0.951, 4.925, 20.002], [0.774, 9.79, 22.164], [2.524, 8.673, 21.876], [4.394, 7.278, 19.836], [0.864, 2.882, 12.368], [0.775, 5.91, 23.637], [7.78, 3.103, 23.693], [7.523, 4.705, 20.078], [-0.976, 7.204, 23.26], [7.837, 8.648, 16.103], [-0.86, 7.38, 17.742], [2.572, 0.868, 16.054], [8.712, 9.183, 13.807], [2.932, 8.383, 15.653], [-0.738, 5.8, 16.683], [0.775, 4.962, 16.856], [6.288, 10.434, 17.741], [2.233, 2.395, 13.316], [0.703, 2.09, 19.89], [6.27, 11.052, 14.944], [8.4, 4.674, 16.411], [9.466, 10.028, 18.162], [8.142, 6.513, 12.696], [1.891, 10.858, 17.606], [7.74, 5.158, 14.314], [6.639, 9.13, 14.186], [9.512, 2.466, 18.019], [1.732, 1.933, 14.933], [5.827, 1.112, 16.468], [7.658, 9.99, 19.994], [9.419, 8.482, 15.199], [3.511, 5.478, 17.629]]}, "run_times": ["melt and quench of 2 cells with the learned potential PET-MAD, 64 runs (167 atoms): 2,322 to 6,673 s each on 4 vCPUs (AMD EPYC, Intel Xeon).", "r²SCAN relaxation, 127 runs (167 atoms): 107 to 737 s each on 16 vCPUs (AMD EPYC, Intel Xeon).", "HSE06 single point, 4 runs (167 atoms): 471 to 529 s each on 16 vCPUs (AMD EPYC)."]}